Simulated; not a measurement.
{"material": "amorphous Hf₆₉Sr₃₁ oxide", "nominal_atomic_percent": {"Hf": 25.65, "O": 62.83, "Sr": 11.52}, "how_its_cells_were_made": "The learned potential PET-MAD-S 1.6 cooled 6 melts of about 101 atoms (starting temperature 4400 to 4500 K) at 97 to 99 K/ps, with its pressure corrected to DFT's, to 45% of their starting temperature, and then to 300 K in a few ps. VASP, in r²SCAN+rVV10 without spin, then relaxed each glass's atoms and volume at 0 K. Springs kept the hot anions from pairing. So fast a quench leaves more disorder than a real glass has, and the composition may really crystallise or unmix.", "cell": "Number 2 of 6. One cell's values scatter about the glass's.", "atoms_in_the_cell": {"Hf": 26, "O": 63, "Sr": 11}, "structure": {"method": "A learned potential's quench, last relaxed in r²SCAN+rVV10 by our DFT code.", "cubic_cell_side_angstrom": 11.227, "positions_angstrom": {"Hf": [[9.74, 8.09, 2.42], [3.92, 1.83, 10.92], [7.03, 1.1, 10.39], [3.78, 1.3, 7.72], [9.28, 3.12, 9.11], [4.88, 6.47, 5.91], [0.32, 0.77, 6.69], [5.6, 4.09, 3.52], [1.87, 10.9, 9.7], [1.26, 6.54, 5.09], [2.58, 7.48, 11.0], [7.91, 6.09, 9.19], [3.67, 7.28, 2.79], [10.38, 5.57, 11.16], [4.71, 10.52, 1.55], [5.22, 4.57, 0.47], [7.12, 9.34, 4.46], [8.24, 0.69, 7.16], [6.18, 1.11, 4.63], [4.98, 6.97, 9.09], [3.17, 1.83, 2.75], [11.15, 2.07, 0.37], [6.46, 3.7, 7.22], [11.16, 3.8, 4.06], [9.8, 0.59, 3.82], [10.62, 9.12, 5.4]], "O": [[1.52, 8.9, 10.05], [4.76, 0.62, 6.18], [9.95, 1.8, 7.72], [6.38, 10.73, 0.3], [2.51, 1.64, 9.43], [2.0, 2.08, 0.94], [7.0, 10.63, 6.16], [7.87, 8.61, 2.71], [10.3, 1.44, 2.11], [9.39, 6.41, 1.41], [6.19, 5.8, 10.4], [10.76, 1.93, 4.98], [0.2, 7.67, 6.53], [5.75, 7.96, 4.93], [9.34, 4.4, 3.83], [1.34, 5.36, 3.52], [9.65, 6.89, 9.68], [7.94, 0.15, 3.9], [8.69, 8.43, 5.4], [0.24, 4.79, 5.76], [4.47, 2.37, 4.28], [4.72, 1.28, 1.5], [4.17, 3.68, 2.08], [7.24, 2.15, 6.1], [4.29, 5.7, 4.02], [8.43, 4.66, 7.78], [6.09, 2.77, 11.18], [2.89, 5.96, 6.36], [6.88, 2.59, 3.39], [10.86, 3.97, 1.28], [10.51, 9.99, 3.48], [1.08, 6.05, 10.97], [2.19, 8.08, 1.67], [3.28, 10.9, 0.05], [9.0, 1.89, 10.77], [4.96, 8.57, 2.15], [3.09, 6.41, 9.26], [2.71, 7.89, 4.49], [10.31, 9.0, 0.86], [4.56, 7.95, 7.37], [10.91, 7.51, 4.04], [1.03, 10.41, 5.65], [7.39, 2.37, 8.63], [3.64, 3.81, 10.64], [4.46, 8.32, 10.46], [6.46, 5.07, 2.0], [6.0, 5.72, 7.71], [5.14, 1.0, 9.4], [3.19, 10.56, 8.1], [3.86, 6.17, 1.01], [0.31, 0.24, 10.9], [7.9, 11.04, 8.94], [9.73, 10.97, 6.04], [7.0, 7.9, 9.17], [6.19, 4.74, 5.44], [3.0, 11.07, 2.88], [1.68, 2.75, 3.6], [2.0, 1.89, 6.85], [5.54, 10.66, 3.63], [11.11, 3.49, 9.93], [4.55, 3.23, 7.49], [8.65, 4.62, 10.47], [0.38, 10.77, 8.29]], "Sr": [[2.05, 4.25, 8.89], [2.86, 3.7, 5.51], [2.15, 8.3, 7.73], [9.05, 5.91, 5.6], [6.72, 7.96, 0.64], [10.01, 9.48, 9.8], [5.74, 9.92, 8.32], [8.39, 3.58, 1.75], [1.04, 10.23, 1.67], [2.01, 4.53, 1.43], [3.46, 10.12, 5.07]]}}, "density": {"method": "The volume that VASP's r²SCAN+rVV10 gave after the learned potential's quench.", "known_error": "It was 4% from the measured density (root mean square) in 45 oxide glasses and dense films.", "g_per_cm3": 7.76}, "thermal_conductivity": {"method": "Calculated by the harmonic theory of Allen and Feldman, in r²SCAN+rVV10 without spin, by our plane-wave PAW DFT code. That relaxed the cell's atoms again at its volume, to 0.003 eV/Å, and found its force constants by perturbation theory, at 500 eV and Γ. They were interpolated to 4×4×4 wavevectors, with the long-ranged forces of the Born charges. A mode's diffusivity sums its couplings to the others by the heat flux, and we gave that sum's delta function a Gaussian's standard deviation of 0.99 meV, which is four spacings of the lower half of the modes. The modes have Bose–Einstein statistics, and the structure is frozen at every temperature. Anharmonicity, the long free paths of sound waves, any electrons' heat and a film's interfaces are left out.", "known_error": "It usually reads low, and it failed its check on films. For about 55 bulk oxide glasses at room temperature, it gave a median 0.8 of the measured value, and 0.65 to 1.1 for eight in ten. About a quarter of those were measured as diffusivities, which we multiplied by our own heat capacities. For 19 oxide and nitride films the median was 0.8 too, but that range was 0.5 to 1.6, and it predicted the changes between one laboratory's films no better than assuming none. In–Zn and In–Ga–Zn oxides read 0.45 to 0.75, and no oxide of Hf or Zr could be checked. Other temperatures are nearly unchecked, and the cold values can be much lower still, as Si₃N₄'s was at 100 K.", "cautions": ["Some of these results are doubtful; see the notes after them."], "at_300_k_w_per_m_k": 0.698, "along_x_y_and_z_at_300_k_w_per_m_k": [0.71, 0.697, 0.688], "by_temperature_w_per_m_k": {"100 K": 0.379, "150 K": 0.503, "200 K": 0.592, "250 K": 0.655, "300 K": 0.698, "400 K": 0.752, "500 K": 0.782, "600 K": 0.799}, "notes_on_the_results": {"cautions": ["In this cell, some interpolated modes away from Γ are imaginary, and are left out."]}}, "dielectric_response": {"method": "Perturbation theory in r²SCAN+rVV10 by our DFT code, on a shifted 2×2×2 mesh, with the ions' part from the harmonic modes at Γ. One soft mode can dominate that part in a cell.", "known_error": "These weren't themselves checked against measurements. In 356 oxide cells both constants were a median 2% above those of a method in VASP, whose static constant erred by about 25% against measured oxides. That one was 1.6 to 1.8 times too high for five of nine films with much La or Zr, and only 0.4 to 0.6 of the four highest measured constants, those of Nb₂O₅, SrTa₂O₆, LaLuO₃ and a bismuth borate.", "electronic_dielectric_constant": 3.86, "static_dielectric_constant": 20.2, "mean_born_charges_e": {"Hf": 4.75, "O": -2.41, "Sr": 2.57}}, "run_times": ["r²SCAN+rVV10 relaxation, perturbation theory with a field and Allen–Feldman sums in our DFT code (100 atoms): 1,057 s on 16 vCPUs (AMD EPYC)."]}